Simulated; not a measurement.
{"formula": "C2H10F10N2Np2", "space_group": "C2/c", "property": "Bader charges", "method": {"name": "r²SCAN+rVV10, with Bader's analysis of the density", "program": "our DFT code", "known_error": "In our tests on over 100 crystals, our DFT code's and VASP's mean charges of an element differed by 0.01 e in the median, and by about 0.3 e at most, in perchlorates, where our DFT code's match a calculation with all the electrons."}, "notes": ["Sites are numbered by element in the order of the structure's list, and are given only where an element's atoms differ by 0.05 e or more.", "A Bader charge is not an oxidation state: in a salt it's usually smaller, and in an alloy it also counts how the atoms share the space.", "Our own script averages the atoms' charges, and gives any maximum of the density on a bond between two like atoms of a non-metal or metalloid to those atoms.", "The values leave out spin–orbit coupling.", "The remaining notes are on the crystal's structure and ground state.", "A partly filled 5f shell has several states in r²SCAN, and a calculation can end in one that is up to 0.1 eV per atom above the lowest, with another gap and another ranking of the magnetic orders.", "The ground state's moments on neptunium are the spins alone, without the orbital moments that spin–orbit coupling brings. The real moments on neptunium, and their order, may be quite different, or they may vanish.", "r²SCAN puts the filled 5f levels of neptunium too high and the empty ones too low, so the real gap may be much wider than r²SCAN's, as it was by 1.5 to 2 eV in our tests of three dioxides.", "With spin–orbit coupling a gap in r²SCAN+rVV10 is usually too narrow, so it needn't be nearer the real one than the gap without.", "r²SCAN+rVV10 can choose the wrong magnetic order, or give one to a crystal that really has none."], "caution": "The crystal's structure or ground state is in some doubt; see the notes after the results.", "structure": {"cell": {"a": 15.838, "b": 6.964, "c": 8.74, "beta": 89.89}, "sites": [["N", "8f", 0.0444, 0.2482, 0.4868], ["H", "8f", -0.0011, 0.31, 0.4167], ["H", "8f", 0.0438, 0.1119, 0.8725], ["H", "8f", 0.0617, 0.0158, 0.634], ["H", "8f", 0.0614, 0.3489, 0.5672], ["H", "8f", 0.0972, 0.2177, 0.4223], ["Np", "8f", 0.2197, 0.4157, 0.1674], ["C", "8f", 0.0118, 0.0721, 0.561], ["F", "8f", 0.08, 0.4259, 0.1691], ["F", "8f", 0.1689, 0.1168, 0.2893], ["F", "8f", 0.1757, 0.1787, 0.9977], ["F", "8f", 0.18, 0.2717, 0.7047], ["F", "8f", 0.1976, 0.4515, 0.4279]], "relaxed_in": "r²SCAN+rVV10", "starting_structure": "a measured one from the Crystallography Open Database"}, "values": {"mean_charges_e": {"N": -1.16, "H": 0.35, "Np": 2.85, "C": 0.3, "F": -0.75}, "charges_of_unlike_sites_e": {"H1": 0.53, "H2": 0.09, "H3": 0.1, "H4": 0.51, "H5": 0.52}, "mean_basin_volumes_Å3": {"N": 12.6, "H": 3.4, "Np": 14.6, "C": 7.7, "F": 13.4}}, "ground_state": {"method": "r²SCAN+rVV10", "program": "our DFT code", "energy_above_hull_meV_per_atom": 31, "magnetic_order": "ferromagnetic", "kind_of_order_is_decided_in_this_method": false}, "notes_on_the_results": {"notes": ["The remaining notes are on the crystal's structure and ground state.", "The magnetic order is undecided, since the lowest states are too close to rank with confidence."]}, "run_times": {"this_property": ["Our DFT code, r²SCAN+rVV10 single point with Bader charges (52 atoms, 100 k-points, spin-polarised): 2.5 min on 16 vCPUs (AMD EPYC)."]}}